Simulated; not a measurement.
{"formula": "YScZn2", "space_group": "P4/mmm", "property": "optical response and colour of a metal", "method": {"name": "r²SCAN", "program": "dft", "known_error": "In our tests on 21 metals, its reflectance near 633 nm missed the measured one by 4 percentage points in the median, but by 19 to 28 in copper, TiN and AuAl₂, and in an earlier test by 38 in VN."}, "notes": ["The spectrum is that of independent particles, without local fields or spin–orbit coupling. The free electrons' damping isn't calculated, but taken as 0.1 eV. The transitions between bands are smeared by 0.1 eV, and their lifetimes, which would smooth peaks and dips, are left out.", "A reflectance is a flat surface's at normal incidence, and the colour is that of its mirror reflection in daylight. They and ε are means over polarisations. The film is free-standing and has that mean ε, and the sunlight is AM1.5G. The sphere is far smaller than the wavelength, and a value for a range is a mean over photon energy.", "The lowest plasmon is taken as the first energy at which ε₁ rises through zero with an ε₂ under 2, or under 5 if that zero is sharp. The strongest peak of energy loss can lie far higher. Over 8 eV ε₁ often grazes zero, so the plasmon can be many eV wide, and another zero could have counted. Its energy hasn't been tested against measurement."], "caution": "The crystal's structure or ground state is in some doubt; see the notes after the results.", "values": {"unscreened_plasma_energy_of_free_electrons_eV": 4.23, "least_unscreened_plasma_energy_over_polarisations_eV": 4.09, "polarisation_of_plasmon_and_onset": "none, as they are those of the mean ε", "lowest_plasmon_eV": 13.0, "interband_onset_eV": null, "reflectance_percent": {"450 nm": 51, "550 nm": 49, "633 nm": 50, "650 nm": 50}, "permittivity_at_633_nm": {"ε1": 2.6, "ε2": 18}, "interband_ε2": {"0.5 eV": 14, "0.75 eV": 9.2, "1 eV": 12, "1.25 eV": 20, "1.5 eV": 20, "2 eV": 18, "3 eV": 11, "5 eV": 5.6}, "colour_CIELAB": {"L*": 76, "a*": 1, "b*": -1, "C*": 1}, "sunlight_absorbed_by_an_opaque_piece_percent": 48, "daylight_through_a_10_nm_film_percent": 26, "width_of_hyperbolic_range_eV": 0.0, "absorption_of_a_small_sphere_in_water_um2_per_um3": {"400 to 700 nm": 17, "700 to 1350 nm": 6.4}, "mean_interband_ε2_from_800_to_2500_nm": 15}, "structure": {"cell": {"a": 4.87, "c": 3.48}, "sites": [["Y", "1a", 0, 0, 0], ["Sc", "1c", 0.5, 0.5, 0], ["Zn", "2e", 0, 0.5, 0.5]], "relaxed_in": "r²SCAN", "starting_structure": "a calculated one from the Alexandria database"}, "ground_state": {"method": "r²SCAN", "program": "dft", "energy_above_hull_meV_per_atom": 36, "magnetic_order": "none"}, "notes_on_the_results": {"notes": ["The free electrons' plasma energy is 4.23 eV (4.1 across c and 4.5 along c). The mean ε₁ first rises through zero at 0.93 eV, but with an ε₂ of 13 that is too damped to count as a plasmon. The lowest zero that is sharp, or has little loss, is the plasmon at 13.00 eV.", "Up to 8 eV, the mean ε₂ of the transitions between bands has a local peak of 21 at 1.4 eV. It is already over 1 at 0.3 eV, the lowest energy that is looked at, so no onset is given. A clear window, in which it stays under 1 just above the plasmon, is looked for only where the plasmon lies under 5 eV.", "At 633 nm, depending on the polarisation, it reflects 49% across c and 52% along c, a contrast of 3 points.", "The absorption of a small sphere of it in water has no strong, clear peak between 0.5 and 5 eV, but rises to 83 μm² per μm³ by 5 eV. The sphere's plasmon needs ε₁ near −3.5 and a small ε₂.", "From 3.04 eV to 3.23 eV, ε₁ is negative for one polarisation and positive for another, and that is the widest of several such stretches. But to count as hyperbolic it has to be larger in size than ε₂ in both, and no such range is 0.05 eV wide. Within that stretch it comes nearest at 3.16 eV, where ε is 0.66 + 12i across c and −1.8 + 12i along c.", "The remaining notes are on the crystal's structure and ground state.", "Another structure of this formula, one from the Materials Project in space group Fm-3m, lies 21 meV per atom below the crystal."]}, "run_times": {"this_property": ["r²SCAN single point with independent-particle optics (4 atoms, 700 k-points, 175-point k-mesh for the optics, 59 bands, k·p interpolation between the k-points): 32 s on 4 vCPUs (Intel Xeon)."]}}